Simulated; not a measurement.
{"formula": "Hf2CrZn", "space_group": "P4/mmm", "property": "plasma frequency and Fermi velocity", "method": {"name": "r²SCAN", "program": "The DFT code and BoltzTraP2 26.3.1", "known_error": "In our tests on 28 metals, its plasma frequencies missed the measured ones by 13% in the median and were mostly too high, most of all in the magnets Fe and FeSn, at 1.7 and 2.6 times the measured."}, "notes": ["BoltzTraP2 interpolated the bands from 264 irreducible k-points. The sums over the Fermi surface are at 300 K, without spin–orbit coupling. The plasma frequency is Drude's, unscreened. All electrons are taken to have one mean free path λ, which isn't calculated. Correlations that make electrons heavier are left out.", "These are the figures of the magnetic order that is given, and can change much with that order.", "The remaining notes are on the crystal's structure and ground state.", "r²SCAN puts the magnetic metals Cr, Fe and Co too low in energy beside many of their compounds, so one that has been made can seem unstable, most of all where that element is among its competing phases.", "r²SCAN can give a metal moments that are too large, or that the real one lacks, and can choose the wrong order."], "values": {"plasma_frequency_eV": 3.72, "rms_fermi_velocity_1e5_m_per_s": 3.56, "resistivity_times_mean_free_path_1e-16_ohm_m2": 14.0, "lowest_plasma_frequency_eV": 2.91, "highest_plasma_frequency_eV": 4.07, "resistivity_times_mean_free_path_along_best_axis_1e-16_ohm_m2": 11.6, "resistivity_times_mean_free_path_along_worst_axis_1e-16_ohm_m2": 24.1, "spin_polarisation_of_current_percent": -16}, "structure": {"cell": {"a": 3.23, "c": 6.754}, "sites": [["Hf", "2g", 0, 0, 0.2444], ["Cr", "1c", 0.5, 0.5, 0], ["Zn", "1d", 0.5, 0.5, 0.5]], "relaxed_in": "r²SCAN", "starting_structure": "a calculated one from the Alexandria database"}, "ground_state": {"method": "r²SCAN", "program": "dft", "energy_above_hull_meV_per_atom": 91, "magnetic_order": "ferromagnetic"}, "notes_on_the_results": {"notes": ["The plasma frequency is 4.07 eV in the ab plane and 2.91 along c, with a root mean square of 3.72.", "The resistivity times λ is 11.6 × 10⁻¹⁶ Ω m² in the ab plane and 24.1 along c, with a harmonic mean of 14.0.", "The mean plasma frequency is 2.41 eV for the majority spin and 2.84 eV for the minority spin, which add in squares. In these sums the two spins have 0.20 and 0.53 states per eV and atom, with root-mean-square velocities of 4.36 and 3.20 × 10⁵ m/s. With one relaxation time, the current's spin polarisation is 16%, in favour of the minority spin."]}, "run_times": {"this_property": ["r²SCAN single point with band energies, 3 runs (4 atoms, 3,072 k-points, spin-polarised): from 8 s (bands at 264 k-points) to 22 s (bands at 320 k-points) on 16 vCPUs, summing to 41 s.", "BoltzTraP2, band interpolation and Boltzmann transport, 2 runs (4 atoms, 7 bands): 7 s (108 irreducible k-points) and 7 s (264 irreducible k-points) on 4 vCPUs (AMD EPYC).", "Together these used 12 vCPU-minutes."]}}